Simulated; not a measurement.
{"formula": "GaAs", "space_group": "F-43m", "property": "a first look at the phonon spectrum and its stability", "method": {"name": "harmonic phonons in a learned potential, starting from the crystal as relaxed in r²SCAN", "program": "the learned potential PET-MAD", "settings": {"potential": "PET-MAD"}, "run_in": "PET-MAD", "by_quantity": ["standard entropy: PET-MAD, harmonic, on a structure that the potential relaxed and DFT didn't, at 298 K", "heat capacity: PET-MAD, harmonic, at constant volume, on a structure that the potential relaxed and DFT didn't, at 298 K", "highest phonon at Γ without LO–TO splitting: PET-MAD, harmonic, on a structure that the potential relaxed and DFT didn't"], "in_general": "The potential, and not DFT, relaxes the crystal. Force constants come from moving each atom in a supercell. A potential has no electric fields or spins, so the LO–TO splitting is missing. In PET-MAD, 14 of 217 non-magnetic crystals known at room temperature have imaginary modes, and nine in ten of the stable ones' entropies lie within 8% of measured ones (CRC Handbook; Robie and Hemingway, 1995). The potential gives the forces, and no DFT is run. Our own scripts relax the crystal, and find the force constants and frequencies at the calculated wavevectors. phonopy interpolates, and the scripts sum over its modes."}, "notes": ["Harmonic phonons in the learned potential PET-MAD, which learned r²SCAN, from moving each atom in a supercell at least 16 Å across. The potential itself relaxed the crystal, to 22.81 Å³ per atom, and every value here is for that structure, which DFT didn't relax. The potential has no electric fields, so a polar insulator's LO–TO splitting is missing, and the top of its spectrum may be too low.", "Dispersion: every mode's frequency in cm⁻¹ along three lines from Γ, in the reciprocal axes of the conventional cell, up to the wave that doubles the primitive cell. A point with * is interpolated."], "values": {"has_no_imaginary_phonon_by_a_learned_potential": true, "lowest_optical_phonon_at_Γ_(negative_if_imaginary)_by_a_learned_potential_in_cm⁻¹": 259, "highest_phonon_at_Γ_without_the_LO_shift_by_a_learned_potential_in_cm⁻¹": 259, "lowest_phonon_among_the_waves_that_double_the_cell_(negative_if_imaginary)_by_a_learned_potential_in_cm⁻¹": 62, "most_imaginary_phonon_(negative_or_0_if_there_is_none)_by_a_learned_potential_in_cm⁻¹": 0, "top_of_the_phonon_spectrum_by_a_learned_potential_in_cm⁻¹": 271, "mean_phonon_frequency_by_a_learned_potential_in_cm⁻¹": 174, "ratio_of_the_lowest_phonon_gap's_upper_edge_to_its_lower_(1_if_there_is_no_gap)_by_a_learned_potential": 1, "zero-point_energy_by_a_learned_potential_in_meV_per_atom": 32.4, "vibrational_entropy_at_298_K_by_a_learned_potential_in_J/(K·mol_of_atoms)": 33.1, "harmonic_heat_capacity_at_298_K_by_a_learned_potential_in_J/(K·mol_of_atoms)": 23.3}, "structure": {"cell": {"a": 5.666}, "sites": [["Ga", "4a", 0, 0, 0], ["As", "4c", 0.25, 0.25, 0.25]], "relaxed_in": "r²SCAN", "starting_structure": "a measured one from the Crystallography Open Database"}, "notes_on_the_results": {"notes": ["Stability: no mode is imaginary at the wavevectors that were calculated, and the interpolation finds none between them, though it can miss a weak instability to a uniform strain.", "At Γ the optical modes are at 259 (×3) cm⁻¹. The whole spectrum's top is 271 cm⁻¹.", "On the zone's boundary, where a wave doubles the cell, the lowest mode at each point is 62 cm⁻¹ at L and 80 cm⁻¹ at X. The softest has 52% of its kinetic energy on Ga and 48% on As, and moves the atoms mostly across the wavevector.", "The spectrum has no gap wider than 6 cm⁻¹.", "The mean frequency is 174 cm⁻¹. By element it is 167 for Ga and 181 for As. At 298 K the root-mean-square displacement along one axis is 0.097 Å for Ga and 0.088 Å for As.", "The zero-point energy is 32.4 meV per atom, and the vibrational free energy, with it, is −20 meV per atom at 298 K, −153 at 600 K and −388 at 1000 K. At 298 K the entropy is 33.1 and the heat capacity at constant volume 23.3 J/(K·mol of atoms), which is 93% of 3R. These leave out anharmonicity, thermal expansion and any part of the electrons or spins.", "Along (ζ, 0, 0), ζ = 0: 0 (×3), 259 (×3); ζ = 1/4*: 40 (×2), 65, 255 (×2), 267; ζ = 1/2: 70 (×2), 125, 242 (×2), 270; ζ = 3/4*: 80 (×2), 177, 235 (×2), 252; ζ = 1: 80 (×2), 215, 223, 236 (×2).", "Along (ζ, ζ, 0), ζ = 0: as above; ζ = 1/4*: 40, 61, 94, 252, 253, 266; ζ = 1/2: 73, 102, 155, 224, 241, 257; ζ = 3/4*: 84, 104, 193, 203, 236, 251; ζ = 1: 80 (×2), 215, 223, 236 (×2).", "Along (ζ, ζ, ζ), ζ = 0: as above; ζ = 1/8*: 28 (×2), 64, 256 (×2), 265; ζ = 1/4: 51 (×2), 123, 250 (×2), 267; ζ = 3/8*: 61 (×2), 172, 247 (×2), 248; ζ = 1/2: 62 (×2), 205, 221, 247 (×2)."]}, "run_times": {"this_calculation": ["The learned potential PET-MAD, relaxation, and finite-displacement phonons in a supercell (128 atoms, 12 displacements): 18 s on 4 vCPUs (AMD EPYC).", "phonopy, phonon spectrum and thermal properties from given force constants (2 atoms): 2 s on 4 vCPUs (AMD EPYC).", "phonopy, phonon dispersion from given force constants (2 atoms): 2 s on 4 vCPUs (AMD EPYC).", "Together these used 88 vCPU-seconds."]}}